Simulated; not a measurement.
{"fragment": "Al(CH3)", "formula": "AlCH3", "face": "RuAl(100)", "about": "Part of a network of reactions for the thermal atomic layer deposition of RuAl on itself. The slab was cut from the crystal at rev-vdW-DF2's lattice (a = 2.993 Å), and is 8.8 Å thick, with its lowest 57% of atoms held and Al outermost. In rev-vdW-DF2 it had the lowest surface energy of 8 endings of 5 low-index faces that aren't polar, each in its smallest cell, at chemical potentials midway between those of the film's equilibria with its two neighbouring solids. In rev-vdW-DF2's tests of this slab with Cl, CO and an adatom, a finer k-mesh than the energies' moved an energy of adsorption by up to 0.02 eV (0.9%), a wider cell (where the site was the same) by 0.02 eV (0.9%), and more held layers by 0.02 eV (1.2%), where the percentages are of those energies' mean size.", "method": "Plane-wave PAW DFT. rev-vdW-DF2 made the structures and vibrations, from starts that learned potentials proposed, and r²SCAN+rVV10, optB88-vdW and RPBE are single points on those structures. optB88-vdW is close kin to rev-vdW-DF2, so their agreement shows little, and RPBE has no dispersion, so it binds large fragments too weakly. A star marks what is adsorbed. Each fragment is alone in its cell on a clean face, where a film that grows is crowded and rough. Energies are electronic, with no zero-point energy unless they say so. The slab is Al48Ru36, with its lowest 48 atoms held, in a cell of 1.07 nm² by 25 Å, with a dipole correction. Its k-mesh is 2×2 shifted for structures and 3×3 for energies, which are extrapolated from a Gaussian smearing of 0.2 eV. Each energy had a search for lower electronic states. rev-vdW-DF2's also tested for a magnet, and the other methods have spin only where it found one. Free molecules and solids were relaxed in rev-vdW-DF2 too, in cells and meshes of their own, and each method has one cutoff for them and the slab. Atoms count as bonded within 1.22 times the sum of their covalent radii plus 0.1 Å, and hollows of different stacking aren't told apart. Wavenumbers are with the slab held still, so by the reduced mass the stretch of a bond to one of its atoms is too low, by up to about half where that atom is much the lighter.", "search": "The learned potential PET-MAD relaxed 40 starts, which were made by docking it at random sites. It then tried 16 changes to the lowest. Another learned potential relaxed 96 more starts. DFT relaxed 5 of the proposed structures.", "known_errors": ["Against 9 binding energies of H, O and small molecules on Ru, Rh and Ir, derived from measurements, the mean absolute error was 0.33 eV (29% of the mean size) in rev-vdW-DF2, 0.49 (43%) in r²SCAN+rVV10, 0.33 (29%) in optB88-vdW and 0.29 (25%) in RPBE. In rev-vdW-DF2, all of them were too strong. RPBE's error is mostly that of NH₃ and two alkanes, which it binds too weakly or not at all. In rev-vdW-DF2, 7 differences between them of over 0.2 eV (0.61 on average) were 25% off, and 100% had the right sign. So rev-vdW-DF2 missed our pass mark (0.2 eV and 25%, with differences under 50% off and 85% right in sign). Trends between faces are barely tested. No measured case had a halogen, a precursor or a large ligand, or was on Mo or a compound.", "In all 26 whole reactions that were checked against tabulated enthalpies (of metal halides, carbonyls and RuO₄), all four methods put the way from the gaseous precursor to the film too far uphill, by a mean 1.6 to 1.9 eV a molecule (47% to 57% of the mean size). Their spread doesn't show this error, and how it's shared among the steps is unknown.", "A random 75 early fragments were searched again, about three times as hard and from another seed. In rev-vdW-DF2 that found a state over 0.1 eV lower (3% of a mean formation energy) in 6 of them, by at most 0.8 eV. The larger ones among them had had about 50 to 65 starts on PET-MAD, where later ones have 112."], "formation_energy_eV": {"reaction": "Al(solid) + CH4(g) → Al(CH3)* + 0.5 H2(g)", "rev-vdW-DF2": 1.08, "r²SCAN+rVV10": 1.31, "optB88-vdW": 0.99, "RPBE": 1.39, "range": "0.40 eV, 34% of their mean size (0.32 eV without RPBE)", "signs": "agree"}, "in_rev-vdW-DF2": {"bonded": "Al to 4 Al and 1 Ru; C to 1 Al", "bonds_to_the_slab_Å": {"Al1–Al(s)": [2.71, 2.72, 2.75, 2.77], "Al1–Ru(s)": [3.12], "C2–Al(s)": [2.29]}, "own_bonds_Å": {"Al1–C2": 2.16, "C2–H3": 1.11, "C2–H4": 1.1, "C2–H5": 1.1}, "bader_charge_e": -0.54, "bader_charges_e": {"Al1": 0.33, "C2": -0.88, "H3": -0.03, "H4": 0.01, "H5": 0.01}, "work_function_eV": {"clean": 3.36, "with_it": 3.7}, "d_band_centre_of_the_bonded_atoms_when_clean_eV": -1.24, "largest_move_of_a_slab_atom_Å": 0.15, "wavenumbers_cm-1": "90 120 134 163 179 229 413 555 638 1203 1364 1398 2798 2944 3003", "poses_and_their_eV_above_it_on_the_structures_mesh": [["Al to 4 Al and 1 Ru; C to 1 Al", 0.0], ["Al to 4 Al", 0.06]], "structure_Å": "Al1 0.00 0.00 1.83; C2 0.47 -2.02 2.44; H3 0.70 -3.04 2.07; H4 1.33 -1.76 3.07; H5 -0.41 -2.17 3.08; Ru(s) 0.04 -0.01 -1.29; Al(s) -0.38 2.07 0.05; Al(s) 2.09 0.46 0.08; Al(s) -2.06 -0.36 0.09; Al(s) 0.46 -2.07 0.15"}, "run_times": ["a search for a fragment's poses with the learned potential PET-MAD (89 atoms): 136 s on 16 vCPUs (AMD EPYC).", "relaxations with a learned potential, and not DFT (89 atoms): 13 s on one shared H100.", "rev-vdW-DF2 relaxation of a slab, 6 runs (84 to 89 atoms): 28 to 182 s each on 16 vCPUs (AMD EPYC).", "rev-vdW-DF2 single point on a slab, with a search for lower electronic states, 4 runs (84 to 89 atoms): 19 to 395 s each on 16 vCPUs (AMD EPYC).", "r²SCAN+rVV10 single point on a slab, with a search for lower electronic states, 2 runs (84 to 89 atoms): 89 to 183 s each on 16 vCPUs (AMD EPYC).", "optB88-vdW single point on a slab, with a search for lower electronic states, 2 runs (84 to 89 atoms): 42 to 64 s each on 16 vCPUs (AMD EPYC).", "RPBE single point on a slab, with a search for lower electronic states, 2 runs (84 to 89 atoms): 21 to 55 s each on 16 vCPUs (AMD EPYC).", "rev-vdW-DF2 force constants of an adsorbate by finite differences in the DFT code (89 atoms): 495 s on 16 vCPUs (AMD EPYC)."]}